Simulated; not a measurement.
{"formula": "V2CP", "space_group": "P6_3/mmc", "property": "plasma frequency and Fermi velocity", "method": {"name": "r²SCAN", "program": "The DFT code and BoltzTraP2 26.3.1", "known_error": "In our tests on 28 metals, its plasma frequencies missed the measured ones by 13% in the median and were mostly too high, most of all in the magnets Fe and FeSn, at 1.7 and 2.6 times the measured."}, "notes": ["BoltzTraP2 interpolated the bands from 2880 irreducible k-points. The sums over the Fermi surface are at 300 K, without spin–orbit coupling. The plasma frequency is Drude's, unscreened. All electrons are taken to have one mean free path λ, which isn't calculated. Correlations that make electrons heavier are left out."], "caution": "Some of these results are doubtful; see the notes after them.", "values": {"plasma_frequency_eV": 4.07, "rms_fermi_velocity_1e5_m_per_s": 4.16, "resistivity_times_mean_free_path_1e-16_ohm_m2": 12.8, "lowest_plasma_frequency_eV": 3.83, "highest_plasma_frequency_eV": 4.5, "resistivity_times_mean_free_path_along_best_axis_1e-16_ohm_m2": 11.4, "resistivity_times_mean_free_path_along_worst_axis_1e-16_ohm_m2": 13.6}, "structure": {"cell": {"a": 3.068, "c": 10.817}, "sites": [["V", "4f", "1/3", "2/3", 0.5984], ["C", "2a", 0, 0, 0], ["P", "2c", "1/3", "2/3", 0.25]], "relaxed_in": "r²SCAN", "starting_structure": "a calculated one from the Materials Project"}, "ground_state": {"method": "r²SCAN", "program": "dft", "energy_above_hull_meV_per_atom": 0, "magnetic_order": "none"}, "notes_on_the_results": {"notes": ["The plasma frequency is 3.83 eV in the ab plane and 4.50 along c, with a root mean square of 4.07.", "The resistivity times λ is 13.6 × 10⁻¹⁶ Ω m² in the ab plane and 11.4 along c, with a harmonic mean of 12.8.", "These figures aren't quite converged: between the two densest k-meshes that were used, the lowest, the middle and the highest plasma frequency differ by 0.02, 0.02 and 0.51 eV, and their root mean square by 5%."]}, "run_times": {"this_property": ["r²SCAN single point with band energies, 2 runs (8 atoms, 676 k-points): 8 s (bands at 81 k-points) and 9 s (bands at 192 k-points) on 4 vCPUs (AMD EPYC).", "r²SCAN single point with band energies, 8 runs (8 atoms, 676 k-points): from 4 s (bands at 320 k-points) to 11 s (bands at 1,440 k-points) on 16 vCPUs, summing to 57 s.", "BoltzTraP2, band interpolation and Boltzmann transport, 5 runs (8 atoms, 7 bands): from 4 s (81 irreducible k-points) to 88 s (2,880 irreducible k-points) on 4 vCPUs (AMD EPYC), summing to 1.9 min.", "Together these used 24 vCPU-minutes."]}}